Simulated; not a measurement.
{"formula": "Rb3Ag2SnCl9", "space_group": "P-3m1", "property": "band gap", "method": {"name": "HSE06, without phonons or spin–orbit coupling, but for the values that name the coupling", "program": "dft", "known_error": "In our tests on 80 compounds of Cu or Ag, HSE06 missed the measured gap by 0.35 eV on average, and was usually too narrow."}, "notes": ["The change that spin–orbit coupling makes to the gap is from HSE06 made self-consistent with it.", "The remaining notes are on the crystal's structure and ground state.", "r²SCAN+rVV10 puts Cu's and Ag's filled d levels too high, so such a compound's gap is typically 1 to 2 eV too narrow, and can close."], "structure": {"cell": {"a": 7.311, "c": 8.999}, "sites": [["Rb", "1a", 0, 0, 0], ["Rb", "2d", "1/3", "2/3", 0.2886], ["Ag", "2d", "1/3", "2/3", 0.8367], ["Sn", "1b", 0, 0, 0.5], ["Cl", "3e", 0.5, 0, 0], ["Cl", "6i", 0.1597, 0.8403, 0.6583]], "relaxed_in": "r²SCAN+rVV10", "starting_structure": "a calculated one from the Alexandria database"}, "values": {"band_gap_eV": 0.56, "gap_type": "indirect", "valence_top_at": "A", "conduction_bottom_at": "Γ", "least_direct_gap_eV": 0.81, "least_direct_gap_at": "Γ", "band_gap_with_spin_orbit_eV": 0.55, "least_direct_gap_with_spin_orbit_eV": 0.79}, "ground_state": {"method": "r²SCAN+rVV10", "program": "dft", "energy_above_hull_meV_per_atom": 49, "band_gap_eV": 0.0, "band_gap_with_spin_orbit_eV": 0.0, "magnetic_order": "none"}, "notes_on_the_results": {"notes": ["The structure was relaxed as a metal's, since r²SCAN+rVV10 leaves it no gap."]}, "run_times": {"this_property": ["HSE06 single point with band energies, 4 runs (15 atoms): from 18 s (18 k-points, bands at 2 k-points) to 43 s (36 k-points, bands at 2 k-points) on 16 vCPUs, summing to 1.9 min.", "HSE06 single point, 2 runs (15 atoms): 17 s (18 k-points) and 32 s (36 k-points) on 16 vCPUs (Intel Xeon).", "HSE06+SOC single point with band energies, 2 runs (15 atoms, 36 k-points): 2.8 min (bands at 1 k-point) and 4.7 min (bands at 3 k-points) on 32 vCPUs (Intel Xeon).", "Together these used 4.7 vCPU-hours."]}}